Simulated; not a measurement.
{"fragment": "CH3O", "formula": "CH3O", "covered_by": "acac*, 4 in the cell, or 2.3 a nm²", "abbreviations": {"acac": "acetylacetonate, C5H7O2"}, "face": "Mo(110)", "about": "Part of a network of reactions for the thermal atomic layer deposition of Mo on itself. The slab was cut from the crystal at rev-vdW-DF2's lattice (a = 3.149 Å), and is 6.7 Å thick, with its lowest 50% of atoms held. In rev-vdW-DF2's tests of this slab with Cl, CO and an adatom, a finer k-mesh than the energies' moved an energy of adsorption by up to 0.03 eV (1.5%), a wider cell (where the site was the same) by 0.02 eV (0.8%), and more held layers by 0.02 eV (0.9%), where the percentages are of those energies' mean size. ", "method": "Plane-wave PAW DFT in our DFT code. rev-vdW-DF2 made the structures and vibrations, from starts that learned potentials proposed, and r²SCAN+rVV10, optB88-vdW and RPBE are single points on those structures. optB88-vdW is close kin to rev-vdW-DF2, so their agreement shows little. RPBE has no dispersion, so it binds large fragments too weakly, to the slab and to each other. A star marks what is adsorbed. Energies are electronic, with no zero-point energy unless they say so. PET-MAD ran with D3 dispersion. The slab is Mo100, with its lowest 50 atoms held, in a cell of 1.75 nm² by 25 Å, with a dipole correction. Its k-mesh is 2×2 shifted for structures and 3×3 for energies, which are extrapolated from a Gaussian smearing of 0.2 eV. Each energy had a search for lower electronic states. rev-vdW-DF2's also tested for a magnet, and the other methods have spin only where it found one. In a bond or a structure the slab's atoms are marked (s) and the layer's (l), and z is from the slab's highest atom under the layer alone. Atoms count as bonded within 1.22 times the sum of their covalent radii plus 0.1 Å, and hollows of different stacking aren't told apart. Wavenumbers are with the slab held still, so by the reduced mass the stretch of a bond to one of its atoms is too low, by up to about half where that atom is much the lighter. The layer is held still too, so the stretch of a heavy atom's bond to one of its light atoms can be several times too low. The layer's copies are spectators, and whatever the equation names is added to them. Every structure has that same count, which stay whole on the slab but are arranged anew, and its energy is taken against the layer alone, as its own search arranged it, which needn't be the lowest way. What is added can squeeze the spectators into the rest of a small cell, which can cost more than on a wide face at this coverage. Only a metal atom that is added, bare or in a complex, may bond to spectators, and not if one of its ligands is their like. Any other bond to one counts as another species, and so as another step. Whether such a layer would form, or last at a process's temperature, isn't tested here.", "the_layer_alone_in_rev-vdW-DF2": {"copies_by_their_bonds": {"C to 1 Mo (×2); C to 2 Mo; O to 2 Mo (×2)": 3, "C to 2 Mo (×3); O to 2 Mo; O to 3 Mo": 1}}, "known_errors": ["Against 9 binding energies of H, O and small molecules on Ru, Rh and Ir, derived from measurements, the mean absolute error was 0.33 eV (29% of the mean size) in rev-vdW-DF2, 0.49 (43%) in r²SCAN+rVV10, 0.33 (29%) in optB88-vdW and 0.29 (25%) in RPBE. In rev-vdW-DF2, all of them were too strong. RPBE's error is mostly that of NH₃ and two alkanes, which it binds too weakly or not at all. In rev-vdW-DF2, 7 differences between them of over 0.2 eV (0.61 on average) were 25% off, and 100% had the right sign. So rev-vdW-DF2 missed our pass mark (0.2 eV and 25%, with differences under 50% off and 85% right in sign). Trends between faces are barely tested. No measured case had a halogen, a precursor or a large ligand, or was on Mo or a compound.", "That check is of clean faces. Among spectators only two values were checked, water's binding among O on Ru and CO's barrier to burning among O on Rh (with 0.44 of a layer, against the measured 0.5), and the mean absolute error was 0.18 eV (20% of the mean size) in rev-vdW-DF2, 0.33 (37%) in r²SCAN+rVV10, 0.18 (21%) in optB88-vdW and 0.27 (30%) in RPBE. These are too few for a pass.", "A lower arrangement may exist. A fragment that is no step's reactant has seldom had such a start.", "Of 161 random states and tops on covered faces, a search twice as long from another seed found one lower by over 0.1 eV for 29 (18%), by 1.12 eV at most, and only a higher one for 25. It found one for 1 of the 2 that had none.", "In 14 random cases with no spin in the narrower cells, VASP's r²SCAN+rVV10 gave the saddles' heights over their two ends within 0.008 eV of this program's on average (1.0% of their mean size), and 0.04 eV at worst."], "search": "The learned potential PET-MAD relaxed 73 starts, and then 32 changes to the lowest. Some were set aside, as a spectator broke up (5 starts). Another learned potential relaxed the lowest again. DFT relaxed 4 of the proposed structures.", "reaction": "CH4(g) + H2O(g) → CH3O* + 1.5 H2(g)", "its_energy_eV": {"covered": {"rev-vdW-DF2": -0.33, "r²SCAN+rVV10": -0.47, "optB88-vdW": -0.32, "RPBE": 0.75, "range": "1.22 eV, 261% of their mean size (0.15 eV without RPBE)", "signs": "differ, but only by RPBE's"}, "clean": {"rev-vdW-DF2": -0.54, "r²SCAN+rVV10": -0.57, "optB88-vdW": -0.63, "RPBE": 0.31}}, "rise_from_the_clean_face_eV": {"rev-vdW-DF2": 0.2, "r²SCAN+rVV10": 0.09, "optB88-vdW": 0.31, "RPBE": 0.44, "range": "0.35 eV, 135% of their mean size (0.22 eV without RPBE)", "signs": "agree"}, "in_rev-vdW-DF2": {"bonded": "O to 3 Mo", "bonded_on_the_clean_face": "O to 3 Mo", "bonds_to_the_slab_Å": {"O5–Mo(s)": [2.11, 2.24, 2.27]}, "own_bonds_Å": {"C1–H2": 1.1, "C1–H3": 1.1, "C1–H4": 1.1, "C1–O5": 1.43}, "bader_charge_e": -0.63, "bader_charges_e": {"C1": 0.47, "H2": 0.03, "H3": 0.01, "H4": 0.02, "O5": -1.16}, "work_function_eV": {"the_layer_alone": 3.74, "with_it": 3.53}, "wavenumbers_cm-1": "106 136 220 274 290 370 985 1126 1127 1400 1424 1437 2904 2970 3017", "to_the_nearest_spectators_Å": ["H3–H(l) 2.06", "H2–H(l) 2.22", "H3–H(l) 2.72"], "structure_Å": "C1 0.00 0.00 2.81; H2 -0.96 -0.46 3.10; H3 0.83 -0.59 3.24; H4 0.05 1.04 3.19; O5 0.11 0.00 1.39; Mo(s) 0.04 -1.68 -0.10; Mo(s) -1.08 0.95 -0.08; Mo(s) 1.72 0.80 0.01; H(l) 2.42 0.19 2.21; H(l) -2.86 0.56 3.64; H(l) 1.50 -3.21 2.92"}, "notes": ["Some of the clean face's values are from a cell of another width."], "run_times": ["a search for a fragment's layers with the learned potential PET-MAD (212 atoms): 4,289 s on 16 vCPUs (AMD EPYC).", "anneals by molecular dynamics, and relaxations with a learned potential, and not DFT (156 atoms): 136 s on one shared H100.", "relaxations with a learned potential, and not DFT, 2 runs (156 to 161 atoms): 2 to 3 s each on one shared H100.", "rev-vdW-DF2 relaxation of a slab in our DFT code, 8 runs (156 to 161 atoms): 267 to 1,633 s each on 16 vCPUs (AMD EPYC, Intel Xeon).", "a run of our DFT code that needed more memory, 3 runs (156 to 161 atoms): 304 to 364 s each on 16 vCPUs (AMD EPYC).", "rev-vdW-DF2 single point on a slab in our DFT code, with a search for lower electronic states, 3 runs (156 to 161 atoms): 426 to 522 s each on 32 vCPUs (AMD EPYC, Intel Xeon).", "a search for a fragment's poses with the learned potential PET-MAD (105 atoms): 415 s on 16 vCPUs (Intel Xeon).", "a search for a fragment's poses among spectators with the learned potential PET-MAD (161 atoms): 1,019 s on 16 vCPUs (AMD EPYC).", "r²SCAN+rVV10 single point on a slab in our DFT code, with a search for lower electronic states, 2 runs (156 to 161 atoms): 420 to 511 s each on 16 vCPUs (AMD EPYC, Intel Xeon).", "optB88-vdW single point on a slab in our DFT code, with a search for lower electronic states, 2 runs (156 to 161 atoms): 179 to 343 s each on 16 vCPUs (AMD EPYC, Intel Xeon).", "RPBE single point on a slab in our DFT code, with a search for lower electronic states, 2 runs (156 to 161 atoms): 149 to 178 s each on 16 vCPUs (AMD EPYC).", "rev-vdW-DF2 single point on a slab in our DFT code, with a search for lower electronic states (156 atoms): 78 s on 16 vCPUs (AMD EPYC).", "rev-vdW-DF2 force constants of an adsorbate by finite differences in our DFT code (161 atoms): 3,749 s on 16 vCPUs (Intel Xeon)."]}